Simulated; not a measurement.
{"formula": "C12H11BrN2O2S", "space_group": "P-1", "property": "electric field gradients and quadrupole couplings", "method": {"name": "r²SCAN+rVV10", "program": "dft", "known_error": "In our tests on 74 crystals, 83 quadrupole couplings of various elements lay typically 10% from the measured ones, and within 25% four times in five, though small ones can be far off."}, "notes": ["The gradients are for atoms at rest. Vzz is the tensor's principal value of largest size. A coupling is the size of eQVzz/h, for the isotope's tabulated quadrupole moment Q (Stone, IAEA, INDC(NDS)-0833, 2021). A site's number counts its element's sites in the structure's order.", "Our tests had no ²H, and no ¹⁴N in a molecule. Where water or a CH₃, NH₃ or NH₄ group turns, a measured coupling is an average, and can be far smaller.", "The remaining notes are on the crystal's structure and ground state.", "In a crystal of molecules, the gap in r²SCAN+rVV10 was typically 35 to 45% narrower than by G₀W₀ in our tests."], "caution": "Some of these results are doubtful; see the notes after them.", "values": {"sites": {"C1": {"Vzz_1e21_V_per_m2": -1.08, "asymmetry": 0.37}, "C2": {"Vzz_1e21_V_per_m2": -2.19, "asymmetry": 0.64}, "C3": {"Vzz_1e21_V_per_m2": -3.51, "asymmetry": 0.98}, "C4": {"Vzz_1e21_V_per_m2": 2.99, "asymmetry": 0.02}, "C5": {"Vzz_1e21_V_per_m2": -2.69, "asymmetry": 0.08}, "C6": {"Vzz_1e21_V_per_m2": -2.31, "asymmetry": 0.04}, "C7": {"Vzz_1e21_V_per_m2": 3.14, "asymmetry": 0.07}, "C8": {"Vzz_1e21_V_per_m2": 2.59, "asymmetry": 0.94}, "C9": {"Vzz_1e21_V_per_m2": 4.13, "asymmetry": 0.14}, "C10": {"Vzz_1e21_V_per_m2": 2.85, "asymmetry": 0.44}, "C11": {"Vzz_1e21_V_per_m2": 1.76, "asymmetry": 0.07}, "C12": {"Vzz_1e21_V_per_m2": 2.29, "asymmetry": 0.44}, "H1": {"Vzz_1e21_V_per_m2": 2.73, "asymmetry": 0.06, "isotope": "2H", "quadrupole_coupling_size_MHz": 0.189, "highest_NQR_line_MHz": 0.144}, "H2": {"Vzz_1e21_V_per_m2": 2.86, "asymmetry": 0.05, "isotope": "2H", "quadrupole_coupling_size_MHz": 0.197, "highest_NQR_line_MHz": 0.15}, "H3": {"Vzz_1e21_V_per_m2": 2.78, "asymmetry": 0.06, "isotope": "2H", "quadrupole_coupling_size_MHz": 0.192, "highest_NQR_line_MHz": 0.147}, "H4": {"Vzz_1e21_V_per_m2": 2.38, "asymmetry": 0.16, "isotope": "2H", "quadrupole_coupling_size_MHz": 0.165, "highest_NQR_line_MHz": 0.13}, "H5": {"Vzz_1e21_V_per_m2": 2.73, "asymmetry": 0.19, "isotope": "2H", "quadrupole_coupling_size_MHz": 0.189, "highest_NQR_line_MHz": 0.15}, "H6": {"Vzz_1e21_V_per_m2": 2.71, "asymmetry": 0.09, "isotope": "2H", "quadrupole_coupling_size_MHz": 0.187, "highest_NQR_line_MHz": 0.145}, "H7": {"Vzz_1e21_V_per_m2": 2.85, "asymmetry": 0.04, "isotope": "2H", "quadrupole_coupling_size_MHz": 0.197, "highest_NQR_line_MHz": 0.15}, "H8": {"Vzz_1e21_V_per_m2": 2.94, "asymmetry": 0.07, "isotope": "2H", "quadrupole_coupling_size_MHz": 0.203, "highest_NQR_line_MHz": 0.156}, "H9": {"Vzz_1e21_V_per_m2": 2.89, "asymmetry": 0.07, "isotope": "2H", "quadrupole_coupling_size_MHz": 0.2, "highest_NQR_line_MHz": 0.154}, "H10": {"Vzz_1e21_V_per_m2": 3.73, "asymmetry": 0.13, "isotope": "2H", "quadrupole_coupling_size_MHz": 0.258, "highest_NQR_line_MHz": 0.202}, "H11": {"Vzz_1e21_V_per_m2": 3.73, "asymmetry": 0.13, "isotope": "2H", "quadrupole_coupling_size_MHz": 0.258, "highest_NQR_line_MHz": 0.202}, "O1": {"Vzz_1e21_V_per_m2": -13.3, "asymmetry": 0.46, "isotope": "17O", "quadrupole_coupling_size_MHz": 8.2, "highest_NQR_line_MHz": 2.37}, "O2": {"Vzz_1e21_V_per_m2": -14.4, "asymmetry": 0.78, "isotope": "17O", "quadrupole_coupling_size_MHz": 8.92, "highest_NQR_line_MHz": 2.45}, "N1": {"Vzz_1e21_V_per_m2": -4.54, "asymmetry": 0.6, "isotope": "14N", "quadrupole_coupling_size_MHz": 2.24, "highest_NQR_line_MHz": 2.02}, "N2": {"Vzz_1e21_V_per_m2": 3.13, "asymmetry": 0.93, "isotope": "14N", "quadrupole_coupling_size_MHz": 1.55, "highest_NQR_line_MHz": 1.52}, "S": {"Vzz_1e21_V_per_m2": 17.4, "asymmetry": 0.59, "isotope": "33S", "quadrupole_coupling_size_MHz": 29.3, "highest_NQR_line_MHz": 15.5}, "Br": {"Vzz_1e21_V_per_m2": 6.03, "asymmetry": 0.43, "Vzz_axis": "at 29° to the line to its nearest atom, an H", "isotope": "79Br", "quadrupole_coupling_size_MHz": 45.0, "highest_NQR_line_MHz": 23.2}}}, "structure": {"cell": {"a": 5.55, "b": 9.944, "c": 11.153, "alpha": 88.85, "beta": 84.45, "gamma": 87.83}, "sites": [["C", "2i", 0.0032, 0.482, 0.2511], ["C", "2i", 0.0223, 0.3907, 0.1531], ["C", "2i", 0.0308, 0.3283, 0.57], ["C", "2i", 0.0512, 0.1046, 0.8174], ["C", "2i", 0.1004, 0.771, 0.9688], ["C", "2i", 0.1181, 0.2633, 0.9663], ["C", "2i", 0.1694, 0.9276, 0.1183], ["C", "2i", 0.199, 0.5725, 0.2575], ["C", "2i", 0.2004, 0.5088, 0.6659], ["C", "2i", 0.1972, 0.2005, 0.8584], ["C", "2i", 0.2186, 0.4134, 0.5757], ["C", "2i", 0.248, 0.8665, 0.0105], ["H", "2i", 0.034, 0.2506, 0.503], ["H", "2i", 0.109, 0.0543, 0.7336], ["H", "2i", 0.2787, 1.0022, 0.1547], ["H", "2i", 0.2976, 0.7339, 0.3569], ["H", "2i", 0.2913, 0.718, 0.8035], ["H", "2i", 0.3483, 0.5759, 0.6719], ["H", "2i", 0.3649, 0.2276, 0.8078], ["H", "2i", 0.3758, 0.4028, 0.511], ["H", "2i", 0.4169, 0.8908, 0.9592], ["H", "2i", 0.4402, 0.9571, 0.3737], ["H", "2i", 0.4969, 0.8593, 0.4799], ["O", "2i", 0.3842, 0.5739, 0.1861], ["O", "2i", 0.4677, 0.8624, 0.395], ["N", "2i", 0.1445, 0.698, 0.8649], ["N", "2i", 0.1671, 0.6625, 0.3513], ["S", "2i", 0.2569, 0.388, 0.0399], ["Br", "2i", 0.4161, 0.1842, 0.3219]], "relaxed_in": "r²SCAN+rVV10", "starting_structure": "a measured one from the Crystallography Open Database"}, "ground_state": {"method": "r²SCAN+rVV10", "program": "dft", "energy_above_hull_meV_per_atom": 182, "magnetic_order": "none"}, "notes_on_the_results": {"notes": ["By Löwdin's projections, Br's p orbital along the axis of Vzz holds 1.84 electrons, and the two across it 1.92 each on average. These counts move charge from anions to cations, so they compare only between sites with like neighbours, and to about 0.03 electron. In our tests an imbalance of under 0.2 electron followed the gradient poorly.", "Where the asymmetry is near 1, Vzz's sign and axis say little."]}, "run_times": {"this_property": ["r²SCAN+rVV10 single point with electric field gradients (58 atoms, 72 k-points): 38 s on 16 vCPUs (Intel Xeon).", "r²SCAN+rVV10 single point (58 atoms, 72 k-points): 61 s on 16 vCPUs (AMD EPYC).", "Together these used 26 vCPU-minutes."]}}